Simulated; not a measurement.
{"formula": "Hf2Zr2Ti3", "space_group": "C2/m", "property": "plasma frequency and Fermi velocity", "method": {"name": "r²SCAN", "program": "The DFT code and BoltzTraP2 26.3.1", "known_error": "In our tests on 28 metals, its plasma frequencies missed the measured ones by 13% in the median and were mostly too high, most of all in the magnets Fe and FeSn, at 1.7 and 2.6 times the measured."}, "notes": ["BoltzTraP2 interpolated the bands from 1031 irreducible k-points. The sums over the Fermi surface are at 300 K, without spin–orbit coupling. The plasma frequency is Drude's, unscreened. All electrons are taken to have one mean free path λ, which isn't calculated. Correlations that make electrons heavier are left out."], "structure": {"cell": {"a": 14.163, "b": 3.024, "c": 7.634, "beta": 119.26}, "sites": [["Hf", "4i", 0.3567, 0, 0.1484], ["Zr", "4i", 0.0789, 0, 0.4309], ["Ti", "2a", 0, 0, 0], ["Ti", "4i", 0.2969, 0, 0.729]], "relaxed_in": "r²SCAN", "starting_structure": "a calculated one from the Alexandria database"}, "values": {"plasma_frequency_eV": 2.94, "rms_fermi_velocity_1e5_m_per_s": 2.47, "resistivity_times_mean_free_path_1e-16_ohm_m2": 15.1, "lowest_plasma_frequency_eV": 2.31, "highest_plasma_frequency_eV": 3.23, "resistivity_times_mean_free_path_along_best_axis_1e-16_ohm_m2": 12.8, "resistivity_times_mean_free_path_along_worst_axis_1e-16_ohm_m2": 21.9}, "ground_state": {"method": "r²SCAN", "program": "dft", "energy_above_hull_meV_per_atom": 112, "magnetic_order": "none"}, "notes_on_the_results": {"notes": ["The plasma frequency is 3.23 eV along b, 3.19 at 7° from the normal to the bc plane and 2.31 at 7° from c, with a root mean square of 2.94. On their own k-mesh, these sums have 1.10 states per eV and atom at the Fermi level.", "The resistivity times λ is 12.8 × 10⁻¹⁶ Ω m² along b, 13.3 at 9° from the normal to the bc plane and 21.9 at 9° from c, with a harmonic mean of 15.1."]}, "run_times": {"this_property": ["r²SCAN single point with band energies, 5 runs (7 atoms, 320 k-points): from 8 s (bands at 457 k-points) to 30 s (bands at 152 k-points) on 16 vCPUs, summing to 72 s.", "BoltzTraP2, band interpolation and Boltzmann transport, 3 runs (7 atoms, 8 bands): from 5 s (152 irreducible k-points) to 9 s (1,031 irreducible k-points) on 4 vCPUs (AMD EPYC), summing to 20 s.", "Together these used 21 vCPU-minutes."]}}